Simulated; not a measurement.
{"material": "amorphous In₉₂Hf₈ oxide", "nominal_atomic_percent": {"Hf": 3.15, "In": 36.22, "O": 60.63}, "how_its_cells_were_made": "The learned potential PET-MAD-S 1.6 cooled 6 melts of about 100 atoms (starting temperature 3100 to 3900 K) at 69 to 85 K/ps, with its pressure corrected to DFT's, to 45% of their starting temperature, and then to 300 K in a few ps. VASP, in r²SCAN+rVV10 without spin, then relaxed each glass's atoms and volume at 0 K. Springs kept the hot anions from pairing. So fast a quench leaves more disorder than a real glass has, and the composition may really crystallise or unmix.", "remarks": ["Some of these results are doubtful; see the notes after them."], "cell": "Number 1 of 5. One cell's values scatter about the glass's.", "atoms_in_the_cell": {"Hf": 3, "In": 36, "O": 60}, "structure": {"method": "A learned potential's quench, last relaxed in r²SCAN+rVV10 by our DFT code.", "cubic_cell_side_angstrom": 10.967, "positions_angstrom": {"Hf": [[6.96, 10.25, 10.09], [10.69, 3.07, 5.6], [0.09, 2.99, 8.77]], "In": [[3.46, 8.72, 4.47], [8.78, 8.18, 4.25], [9.48, 8.11, 10.81], [4.71, 0.04, 7.43], [1.19, 6.04, 9.43], [9.33, 8.35, 7.51], [8.93, 5.38, 9.23], [10.9, 10.93, 5.57], [4.03, 10.87, 1.62], [8.4, 5.63, 2.28], [3.84, 5.82, 7.16], [5.53, 5.87, 3.79], [4.28, 3.32, 1.58], [6.4, 10.44, 4.78], [2.89, 2.88, 7.41], [2.42, 4.06, 3.94], [2.84, 0.77, 4.46], [1.79, 8.74, 7.13], [0.66, 6.69, 4.52], [5.21, 2.83, 9.65], [2.49, 0.3, 9.95], [5.41, 3.09, 5.88], [7.76, 2.83, 3.56], [6.22, 7.89, 7.07], [6.17, 8.25, 1.62], [5.82, 5.85, 10.5], [7.88, 2.54, 0.06], [3.99, 8.44, 9.57], [1.27, 1.7, 1.99], [8.41, 5.31, 6.0], [0.04, 5.11, 1.21], [8.74, 10.65, 2.38], [10.11, 0.17, 10.35], [3.08, 6.9, 1.68], [0.55, 9.42, 2.02], [7.95, 1.81, 7.52]], "O": [[1.22, 3.73, 2.13], [0.77, 1.39, 9.85], [5.77, 10.16, 0.76], [7.21, 9.18, 3.24], [3.34, 2.36, 3.21], [7.66, 6.3, 4.19], [3.85, 1.53, 6.08], [3.07, 1.57, 0.69], [3.73, 5.15, 2.7], [3.8, 1.48, 8.82], [10.56, 0.56, 1.56], [0.85, 4.69, 5.1], [7.59, 0.85, 3.63], [9.18, 6.09, 0.37], [0.22, 9.39, 10.84], [7.23, 4.34, 9.9], [5.92, 3.74, 3.89], [10.73, 4.43, 10.16], [9.91, 4.11, 7.4], [6.67, 1.23, 9.17], [0.95, 2.19, 7.09], [3.0, 9.94, 8.31], [2.56, 7.19, 8.4], [9.19, 3.9, 4.56], [4.57, 7.37, 0.31], [8.62, 3.55, 1.77], [10.35, 6.15, 2.91], [1.49, 6.43, 0.45], [9.95, 7.11, 5.71], [9.5, 1.42, 6.17], [2.39, 7.26, 5.7], [4.76, 3.87, 7.86], [1.76, 7.93, 3.05], [10.92, 9.63, 7.23], [3.09, 9.65, 0.13], [4.31, 4.41, 10.76], [8.22, 0.42, 0.41], [5.36, 6.39, 5.82], [10.13, 9.84, 4.01], [4.91, 9.32, 6.01], [9.46, 8.68, 1.89], [7.32, 8.24, 10.77], [5.18, 6.81, 8.63], [10.32, 7.06, 9.0], [9.23, 2.09, 9.33], [4.52, 10.58, 3.67], [2.0, 10.08, 5.43], [7.3, 3.59, 6.58], [5.71, 9.53, 8.66], [3.5, 4.23, 5.72], [0.78, 1.73, 4.41], [6.37, 0.94, 6.34], [1.78, 4.28, 8.51], [7.79, 9.0, 6.08], [5.9, 2.32, 0.71], [8.8, 9.75, 9.19], [2.06, 10.78, 2.61], [7.97, 6.6, 7.67], [6.45, 6.06, 1.71], [4.61, 7.72, 3.06]]}}, "density": {"method": "The volume that VASP's r²SCAN+rVV10 gave after the learned potential's quench.", "known_error": "It was 4% from the measured density (root mean square) in 45 oxide glasses and dense films.", "g_per_cm3": 7.09}, "thermal_conductivity": {"method": "Calculated by the harmonic theory of Allen and Feldman, in r²SCAN+rVV10 without spin, by our plane-wave PAW DFT code. That relaxed the cell's atoms again at its volume, to 0.003 eV/Å, and found its force constants by perturbation theory, at 500 eV and Γ. They were interpolated to 4×4×4 wavevectors, with the long-ranged forces of the Born charges. A mode's diffusivity sums its couplings to the others by the heat flux, and we gave that sum's delta function a Gaussian's standard deviation of 1 meV, which is four spacings of the lower half of the modes. The modes have Bose–Einstein statistics, and the structure is frozen at every temperature. Anharmonicity, the long free paths of sound waves, any electrons' heat and a film's interfaces are left out.", "known_error": "It usually reads low, and it failed its check on films. For about 55 bulk oxide glasses at room temperature, it gave a median 0.8 of the measured value, and 0.65 to 1.1 for eight in ten. About a quarter of those were measured as diffusivities, which we multiplied by our own heat capacities. For 19 oxide and nitride films the median was 0.8 too, but that range was 0.5 to 1.6, and it predicted the changes between one laboratory's films no better than assuming none. In–Zn and In–Ga–Zn oxides read 0.45 to 0.75, and no oxide of Hf or Zr could be checked. Other temperatures are nearly unchecked, and the cold values can be much lower still, as Si₃N₄'s was at 100 K.", "at_300_k_w_per_m_k": 0.788, "along_x_y_and_z_at_300_k_w_per_m_k": [0.802, 0.79, 0.773], "by_temperature_w_per_m_k": {"100 K": 0.439, "150 K": 0.58, "200 K": 0.677, "250 K": 0.743, "300 K": 0.788, "400 K": 0.842, "500 K": 0.87, "600 K": 0.887}}, "dielectric_response": {"method": "Perturbation theory in r²SCAN+rVV10 by our DFT code, on a shifted 2×2×2 mesh, with the ions' part from the harmonic modes at Γ. One soft mode can dominate that part in a cell.", "known_error": "These weren't themselves checked against measurements. In 356 oxide cells both constants were a median 2% above those of a method in VASP, whose static constant erred by about 25% against measured oxides. That one was 1.6 to 1.8 times too high for five of nine films with much La or Zr, and only 0.4 to 0.6 of the four highest measured constants, those of Nb₂O₅, SrTa₂O₆, LaLuO₃ and a bismuth borate.", "electronic_dielectric_constant": 4.48, "static_dielectric_constant": 16.2, "mean_born_charges_e": {"Hf": 4.99, "In": 3.28, "O": -2.22}}, "notes_on_the_results": {"remarks": ["1 of the 6 melts ended with crystallites or stacked layers, and is left out."]}, "run_times": ["r²SCAN+rVV10 relaxation, perturbation theory with a field and Allen–Feldman sums in our DFT code (99 atoms): 488 s on 16 vCPUs (AMD EPYC)."]}